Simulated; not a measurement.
{"formula": "Sb2Se3", "space_group": "Pnma", "property": "a dopant's or impurity's charge states, levels and formation energy", "of": {"defect": "Zn on Sb's site", "site": ["Sb", "4c", 0.0304, 0.25, 0.171]}, "series": ["Guests on Sb's site in Sb2Se3 (Pnma)", "Zn on Sb's site in different crystals"], "results": {"r²SCAN+rVV10": {"method": {"name": "r²SCAN+rVV10 supercell at one k-point, searched from several starting structures in PBEsol, corrected for its size, and set against HSE06's band edges, with the energies of the states that are stable or nearly so from a larger supercell of 120 atoms at four k-points", "program": "VASP 6.6.1 for the supercells and the alignment of the band edges, and our DFT code for the host's permittivities, gap in HSE06 and competing phases, with our own scripts for the search, the relaxations and the size correction", "known_error": "As it's run here, 23 levels of single acceptors were 0.20 eV from measured ones on average, or 48% of their mean depth, and mostly too deep. It gave no value for 1 more, which may be the harder ones. The tests of the method as it's run here weren't blind: the calculation, and our rules for which values count, were refined after results on those cases had been seen, though nothing was fitted to them. With earlier builds and no larger supercell, a blind test missed our pass mark on 15 acceptors, whose depths were 0.20 eV from measured ones on average (75% of the mean depth), and mostly too large. Formation energies were checked only for 8 interstitial 3d metals in Si, and were 0.43 eV (16%) from measured ones on average, and mostly too low.", "formation_energies": "They are VASP's, all lowered by 0.01 eV, which is our DFT code's difference from it on single points at a charge of −1, each with its own elements. That is because VASP's PAW files here are lighter."}, "values": {"host_band_gap_in_HSE06_eV": 1.41, "stable_charges": [1, -1], "transition_levels": [{"charges": "+1/-1", "above_valence_band_eV": 0.35, "below_conduction_band_eV": 1.06}], "formation_energy_with_fermi_level_at_valence_band_top_eV": {"+1": 0.68, "-1": 1.38}, "formation_energy_with_fermi_level_in_mid_gap_eV": 0.68, "growth_for_these_energies": {"favours_the_defect": "most", "chemical_potentials_from_elements_at_0_K_eV": {"Zn": -1.65, "Sb": -0.71}, "in_equilibrium_with": ["solid SbSe₂ (structure by analogy)", "solid ZnSe from the Materials Project"]}}, "bader_charges": {"method": "Bader's partition of r²SCAN+rVV10's density in our DFT code, on VASP's structures and spins, in units of e. They are usually much smaller than formal charges.", "by_the_cell's_charge": {"+1": {"guest": 0.8, "atom_that_it_replaces": 1.01, "nearest_neighbours": [{"element": "Se", "count": 4, "mean_charge": -0.62, "in_the_perfect_crystal": -0.68}]}, "−1": {"guest": 0.82, "atom_that_it_replaces": 1.01, "nearest_neighbours": [{"element": "Se", "count": 4, "mean_charge": -0.72, "in_the_perfect_crystal": -0.67}]}}}, "second_code": {"method": "Our DFT code repeated the stable states in r²SCAN+rVV10 as single points on VASP's structures and spins, with its own PAW files and its own energies of the elements. It then searched each for a lower electronic state, with the spin free and the atoms held. The structures, the band edges, any change in a larger supercell and any hydrogen-like estimate are taken from the first calculation, so those aren't checked.", "levels_above_valence_band": {"(+1/−1)": {"VASP_eV": 0.35, "dft_eV": 0.36, "difference_as_percent_of_the_gap": 0.6}}, "formation_energy_from_the_elements_in_mid_gap": {"VASP_eV": -0.25, "dft_eV": -0.26, "difference_as_percent": -3.5}, "search_by_charge": {"+1": "It found no state more than 0.05 eV lower.", "−1": "It found no state more than 0.05 eV lower."}}, "g0w0": {"method": "Our DFT code ran G₀W₀ from r²SCAN, without spin–orbit coupling, on the host's own cell, with a k-mesh of 4×2×2, and on the defect's closed shells, with the supercell's 60 sites and one k-point. A closed shell's quasiparticle gives the level with the atoms held, and our own code corrects that for the cell's size, taking its charge as a point. VASP's energy of the relaxation that follows is added where an electron leaves, and subtracted where one arrives. A level that takes several electrons at once is the mean of its steps. These levels weren't converged in the cell's size or checked against measurements, and a d or f level can depend strongly on the functional from which G₀W₀ starts.", "host's_gap_eV": 1.41, "levels": {"(+1/−1)": {"r²SCAN+rVV10's_level_as_percent_of_HSE06's_gap": 25, "no_value_in_G₀W₀": "Some of the charge went to a band."}}}}, "HSE06": {"method": {"name": "HSE06 supercell at one k-point, with the atoms relaxed from where r²SCAN+rVV10 left them after a search in PBEsol, and corrected for its size, with r²SCAN+rVV10's changes of energy in a larger supercell of 120 atoms at four k-points", "program": "Our DFT code, after the semilocal runs in VASP 6.6.1, with our own scripts for the search, the relaxations and the size correction", "known_error": "As it's run here, 22 levels of single acceptors were 0.12 eV from measured ones on average, or 29% of their mean depth. It gave no value for 2 more, which may be the harder ones. The tests of the method as it's run here weren't blind: the calculation, and our rules for which values count, were refined after results on those cases had been seen, though nothing was fitted to them."}, "values": {"host_band_gap_eV": 1.44, "stable_charges": [1, -1], "transition_levels": [{"charges": "+1/-1", "above_valence_band_eV": 0.45, "below_conduction_band_eV": 1.0}]}}, "DD-RSH-CAM": {"method": {"name": "DD-RSH-CAM supercell at one k-point, with the atoms relaxed from where r²SCAN+rVV10 left them after a search in PBEsol, and corrected for its size, with r²SCAN+rVV10's changes of energy in a larger supercell of 120 atoms at four k-points", "program": "Our DFT code, after the semilocal runs in VASP 6.6.1, with our own scripts for the search, the relaxations and the size correction", "known_error": "As it's run here, 20 levels of single acceptors were 0.53 eV from measured ones on average, or 122% of their mean depth, and mostly too deep. We count that as a miss. It gave no value for 4 more, which may be the harder ones. The tests of the method as it's run here weren't blind: the calculation, and our rules for which values count, were refined after results on those cases had been seen, though nothing was fitted to them."}, "values": {"host_band_gap_eV": 1.37, "stable_charges": [1, -1], "transition_levels": [{"charges": "+1/-1", "above_valence_band_eV": 0.36, "below_conduction_band_eV": 1.01}]}}}, "agreement": "The functionals r²SCAN+rVV10, HSE06 and DD-RSH-CAM agree that this defect can turn positive (a donor level) or negative (an acceptor level), and that it is stable at a charge of +1 and −1. A level counts here however deep it is, and needn't dope the crystal. The one level that can be compared is (+1/−1): r²SCAN+rVV10, HSE06 and DD-RSH-CAM put it 25%, 31% and 26% of the way up their gaps, and differ by 6% of the gap. These results aren't independent: the hybrids start from r²SCAN+rVV10's structures and spins, or from each other's, and try no other charge, and r²SCAN+rVV10 takes HSE06's band edges.", "formation_energy_from_the_elements_in_mid_gap": {"about": "The guest comes from its element at 0 K, and any atom that it replaces returns to its own, so no compound limits their chemical potentials. The Fermi level is in the middle of HSE06's gap, and each method has its own lowest charge there. The elements have r²SCAN's structures and magnetic orders in each method, but for weak moments and moves worth under 0.05 eV, and any change that r²SCAN found in a larger supercell is added in each. Unless it's noted otherwise, the r²SCAN and rev-vdW-DF2 values are VASP's, shifted by our DFT code's difference from it on single points in r²SCAN. The HSE06 value comes from the same code and supercells as its levels, with no dispersion forces. The rev-vdW-DF2 value comes from single points in VASP on r²SCAN's structures and spins, at each charge within 0.5 eV of the lowest in r²SCAN. HSE06's and rev-vdW-DF2's formation energies haven't been checked against measurements.", "r²SCAN+rVV10": {"program": "VASP, shifted towards our DFT code", "charge": -1, "energy_eV": -0.26}, "HSE06": {"program": "our DFT code", "charge": -1, "energy_eV": -0.44, "by_charge_with_fermi_level_at_valence_band_top_eV": {"+1": -0.61, "−1": 0.28}}, "rev-vdW-DF2": {"program": "VASP, shifted towards our DFT code", "charge": -1, "energy_eV": -0.08}, "agreement": {"on_the_sign": "too near zero to tell", "spread_eV": 0.36, "spread_as_percent_of_the_mean_size": 138}}, "explaining_quantities": {"about": "These are for the first supercell, and the charges that came out stable, except those whose energy is only an estimate. Each functional relaxes from the last one's structure, and stops once it's predicted to gain under 8 meV more (16 in r²SCAN, after its first step), so distances may be a few hundredths of an Å off its own minimum, or still the last one's. One k-point can split bonds that should be equal, by as much as 6% for a soft centre in a narrow gap, and so a splitting of that size doesn't show a real distortion. A guest's move off its site may be false too. Orbitals are Kohn–Sham ones at the supercell's one k-point, which misses the band edges, and count from that functional's own valence-band top with no correction for the cell's charge, so they aren't transition levels. The nearest atoms needn't all be bonded.", "host_band_edges_on_r²SCAN+rVV10's_structure_with_the_mean_potentials_aligned": {"r²SCAN+rVV10": {"valence_band_top_eV": 0.0, "conduction_band_bottom_eV": 1.09}, "HSE06": {"valence_band_top_eV": -0.21, "conduction_band_bottom_eV": 1.21}}, "host_static_permittivity_in_r²SCAN_principal_values": [12.8, 101.4, 108.6], "r²SCAN+rVV10": {"moments_and_shares": "within VASP's atomic spheres", "nearest_atoms_of_the_replaced_atom_Å": {"Se": [2.67, 2.68, 2.69, 3.2, 3.22, 3.25]}, "by_charge": {"+1": {"nearest_atoms_Å": {"Se": [2.4, 2.41, 2.47, 2.51], "Sb": [3.41, 3.52]}, "guest_off_its_site_Å": 0.81, "largest_move_of_a_host_atom_Å": 1.38, "the_cell's_moment_μB": 0, "highest_filled_orbital": {"eV": -0.11, "percent_on_the_guest": 0}, "lowest_empty_orbital": {"eV": 1.17, "percent_on_the_guest": 1}}, "-1": {"nearest_atoms_Å": {"Se": [2.46, 2.49, 2.54, 2.6], "Sb": [3.9, 3.94]}, "guest_off_its_site_Å": 0.86, "largest_move_of_a_host_atom_Å": 0.46, "the_cell's_moment_μB": 0, "highest_filled_orbital": {"eV": -0.05, "percent_on_the_guest": 1}, "lowest_empty_orbital": {"eV": 1.39, "percent_on_the_guest": 0}}}}, "HSE06": {"moments_and_shares": "Hirshfeld's and Voronoi's, in our DFT code", "nearest_atoms_of_the_replaced_atom_Å": {"Se": [2.64, 2.66, 2.67, 3.21, 3.25, 3.26]}, "by_charge": {"+1": {"nearest_atoms_Å": {"Se": [2.39, 2.45, 2.48, 2.51], "Sb": [3.43, 3.53]}, "guest_off_its_site_Å": 0.75, "largest_move_of_a_host_atom_Å": 1.47, "the_cell's_moment_μB": 0, "highest_filled_orbital": {"eV": -0.11, "percent_on_the_guest": 0}, "lowest_empty_orbital": {"eV": 1.71, "percent_on_the_guest": 1}}, "-1": {"nearest_atoms_Å": {"Se": [2.47, 2.49, 2.55, 2.64], "Sb": [3.91, 3.98]}, "guest_off_its_site_Å": 0.84, "largest_move_of_a_host_atom_Å": 0.43, "the_cell's_moment_μB": 0, "highest_filled_orbital": {"eV": -0.06, "percent_on_the_guest": 1}, "lowest_empty_orbital": {"eV": 1.79, "percent_on_the_guest": 0}}}}, "DD-RSH-CAM": {"moments_and_shares": "Hirshfeld's and Voronoi's, in our DFT code", "nearest_atoms_of_the_replaced_atom_Å": {"Se": [2.66, 2.67, 2.68, 3.2, 3.25, 3.25]}, "by_charge": {"+1": {"nearest_atoms_Å": {"Se": [2.43, 2.46, 2.5, 2.53], "Sb": [3.44, 3.54]}, "guest_off_its_site_Å": 0.75, "largest_move_of_a_host_atom_Å": 1.37, "the_cell's_moment_μB": 0, "highest_filled_orbital": {"eV": -0.11, "percent_on_the_guest": 0}, "lowest_empty_orbital": {"eV": 1.61, "percent_on_the_guest": 1}}, "-1": {"nearest_atoms_Å": {"Se": [2.5, 2.52, 2.58, 2.65], "Sb": [3.94, 3.98]}, "guest_off_its_site_Å": 0.82, "largest_move_of_a_host_atom_Å": 0.41, "the_cell's_moment_μB": 0, "highest_filled_orbital": {"eV": -0.07, "percent_on_the_guest": 1}, "lowest_empty_orbital": {"eV": 1.72, "percent_on_the_guest": 0}}}}}, "structure": {"host": {"relaxed_in": "r²SCAN+rVV10", "relaxed_by": "our DFT code", "cell": {"a": 12.011, "b": 3.989, "c": 11.609}, "sites": [["Sb", "4c", 0.0304, 0.25, 0.171], ["Sb", "4c", 0.3552, 0.25, 0.9615], ["Se", "4c", 0.0531, 0.25, 0.6286], ["Se", "4c", 0.2104, 0.25, 0.3061], ["Se", "4c", 0.3721, 0.25, 0.5542]], "starting_structure": "a measured one from the Crystallography Open Database"}, "defect_in_r²SCAN+rVV10": {"supercell_vectors_Å": [[0.0, 0.0, -11.609], [0.0, -11.966, 0.0], [-12.011, 0.0, 0.0]], "the_16_nearest_atoms_from_the_guest_by_charge_Å": {"+1": [["Se", -0.4, 1.84, -1.5], ["Se", 1.9, 0.73, 1.29], ["Se", 0.76, -1.59, -1.73], ["Se", -1.32, -1.19, 1.78], ["Sb", 1.01, -1.38, 2.95], ["Sb", -0.58, -3.43, -0.51], ["Se", -2.05, 0.86, -2.89], ["Se", -1.49, 2.64, 2.1], ["Se", 1.69, -3.41, 1.13], ["Sb", 0.97, 2.61, 3.02], ["Se", -4.23, 0.65, -0.03], ["Sb", 3.44, 0.64, -2.72], ["Sb", -0.92, -1.37, -4.26], ["Sb", -2.51, 0.63, 3.91], ["Sb", -0.82, 4.65, -0.19], ["Se", 4.57, -1.34, -0.78]], "-1": [["Se", 0.85, 2.19, -0.74], ["Se", 0.82, -2.22, -0.75], ["Se", 1.37, 0.01, 2.14], ["Se", -2.07, 0.03, -1.57], ["Sb", 3.49, 0.02, -1.74], ["Sb", -1.11, -1.99, -3.21], ["Sb", -1.13, 2.05, -3.19], ["Sb", -0.51, 3.95, 0.65], ["Se", -1.61, -1.98, 3.13], ["Se", -1.61, 2.02, 3.13], ["Sb", -0.52, -3.98, 0.64], ["Se", -4.31, 0.03, 0.99], ["Sb", 0.82, -1.93, 3.99], ["Sb", 0.82, 1.93, 4.0], ["Se", 2.68, -1.97, -3.55], ["Se", 1.6, -3.99, 2.32]]}}}, "notes": {"on all the methods": ["Charges from +1 to −1 were calculated, in a supercell of 60 atoms whose images lie 11.6 Å apart. There, at one mean-value k-point, away from Γ, VASP relaxed 80 defect structures with PBEsol, and then, with r²SCAN+rVV10, the best at each charge that the defect held. A relaxation stops, often at its first step in the second functional, once it is predicted to gain under 4 meV more in the first or 8 meV in the second (16 after its first step), and that gain is counted. One that runs out of steps may have up to 50 meV left. The size correction (after Kumagai and Oba) uses a static permittivity of 13 to 109 by axis. Of the structures in PBEsol, 36 began from random distortions on the reported site, at charges of +1, 0 and −1, and 15 of these came to no usable end. Where PBEsol left other forms near the best there, the lowest few were relaxed in r²SCAN+rVV10 too. Last, four in PBEsol began from the best structure of a nearby charge. That stage found no clearly lower state that is counted. Since the first supercell's size can decide between close structures, two more of them, at a charge of +1, were relaxed in r²SCAN+rVV10 in a larger one too. No clearly lower state came of that. Each of two sites of Sb had its own search through the charges. The numbers here are for the site Sb1, on which the defect costs least in r²SCAN+rVV10, to within 0.05 eV, at a charge of +1.", "The levels on the other site are only for information, and are from r²SCAN+rVV10's energies in the first supercell, counted from HSE06's valence-band top. On Sb2 it costs 0.06 eV more in mid-gap, and has (+1/−1) at 0.33 eV.", "This Zn has no valence electron left to give once the defect's charge is −1, so at +1 the further holes are on the host's atoms.", "Only the nearest neighbours are listed, so longer bonds may be left out.", "An element's sites are numbered in the order in which the structure lists them.", "Every value leaves out spin–orbit coupling, which in r²SCAN+rVV10 narrows the host's gap by 0.09 eV (8%).", "The host was relaxed with its symmetry kept. On a coarser k-mesh that both codes took, VASP's gap with the supercell's PAW files differs from our DFT code's in HSE06 by −0.030 eV (−2.1%), and in DD-RSH-CAM by −0.054 eV (−4.0%). The conduction-band bottom is set by our DFT code's gap, so depths below it from VASP's cells would change by as much against VASP's own.", "DD-RSH-CAM's share of exact exchange comes from the electronic permittivity in r²SCAN, and wasn't made self-consistent. Fitted to the screening in the random-phase approximation on r²SCAN's bands, its inverse range is 1.19 Å⁻¹.", "The search can still miss a lower structure. In 91 settled defects of a random sample, twelve further random starting structures at each charge that they held lowered the least energy at some Fermi level by over 0.1 eV in 11, in r²SCAN's first supercell. The median of those falls was 0.4 eV (17% of the gap), and the largest 1.9 eV. Counting unstable charges too, 27 of 424 states fell by over 0.1 eV. This record's values include no such further random structures.", "To scale any error here, 0.1 eV is 7.1% of this crystal's gap in HSE06. The tests and other runs of ours that the methods' notes cite mostly used earlier builds of the programs."], "on r²SCAN+rVV10": ["Aligned by the mean electrostatic potential, HSE06's valence-band top lies 0.21 eV below r²SCAN+rVV10's, and its conduction-band bottom 0.12 eV above r²SCAN+rVV10's, whose gap is 1.09 eV with the supercell's settings. Unless it is said below, a deep level stays put while those edges move, so its depth changes by that edge's shift.", "With r²SCAN+rVV10, VASP also relaxed the states that are stable or nearly so in a larger supercell, of 120 atoms whose images lie 16.7 Å apart, and corrected them likewise. That changed their energies by −0.01 eV at +1, +0.02 eV at 0 and +0.01 eV at −1. In that cell they and the perfect crystal were last relaxed with four k-points in place of one, which by itself changed their energies by up to 0.02 eV. The results include those changes, while the structures are the first cell's. Any other charge takes the change of the nearest one that was repeated. Counting from the valence-band top, the first cell alone gave (+1/−1) at 0.34 eV.", "The level (+1/−1) takes more than one electron at once (negative U), and there the charge 0 lies 0.35 eV higher by a hydrogen-like estimate.", "At a charge of −1, it has 4 Se at 2.46 to 2.60 Å, where Sb had 6 Se at 2.67 to 3.23 Å (of which 2 Se are now 4.05 Å away), and lies 0.9 Å off the site. At a charge of +1, it has 4 Se at 2.40 to 2.51 Å, where Sb had 6 Se at 2.67 to 3.23 Å (of which 2 Se are now 3.65 to 3.69 Å away), and lies 0.8 Å off the site, and one Se atom has moved 1.4 Å towards the defect's site, and two Se have formed a bond of 2.38 Å.", "With the Fermi level less than 0.03 eV below the conduction-band bottom its energy is below zero, so it would form until it had pushed the Fermi level back.", "The chemical potentials rest on energies at 0 K in r²SCAN+rVV10, by our DFT code, of the elements, the host and any competing phases, each relaxed within its symmetry and searched for lower magnetic states in small cells. Those phases were picked from lists of known and predicted crystals by earlier calculations and learned potentials' estimates, so one may have been missed. Unmeasured cells that seem to be only the host with a little of the guest weren't counted.", "The potentials depend on a compound of which our lists have no measured structure. If it isn't really so stable, the defect would usually cost less."], "on HSE06": ["Our DFT code then relaxed the perfect cell and three of the defect's structures in HSE06, on the same lattice but without dispersion forces. The perfect cell's atoms moved by up to 0.03 Å, which gained 0.14 eV, and the defect's structures were given the same moves beforehand. The valence-band top and the gap of 1.44 eV are HSE06's by our DFT code for the crystal's own cell, whose atoms were relaxed likewise, but on a k-mesh and with its symmetry kept. That widened the gap by 0.03 eV.", "At each structure's end our DFT code searched for a lower electronic state, with the net spin free. The atoms were held in that search, so it can miss a state that is lower only once they have moved. For the states that count it found none more than 0.03 eV lower.", "With r²SCAN+rVV10, VASP also relaxed the states that are stable or nearly so in a larger supercell, of 120 atoms whose images lie 16.7 Å apart, and corrected them likewise. That changed their energies by −0.01 eV at +1, +0.02 eV at 0 and +0.01 eV at −1. In that cell they and the perfect crystal were last relaxed with four k-points in place of one, which by itself changed their energies by up to 0.02 eV. HSE06 wasn't run in that cell, and its energies at those charges are given the same changes. Any other charge takes the change of the nearest one that was repeated.", "As the Fermi level rises through the gap, the defect's charge goes from +1 to −1. (+1/−1) lies 0.45 eV above the valence-band top and 1.00 eV below the conduction-band bottom. It takes more than one electron at once (negative U), and there the charge 0 lies 0.44 eV higher by a hydrogen-like estimate.", "Counting from the valence-band top, the study from r²SCAN+rVV10's energies, in HSE06's gap of 1.41 eV on r²SCAN's structure, has (+1/−1) at 0.35 eV.", "At a charge of −1, it has 4 Se at 2.47 to 2.64 Å, where Sb had 3 Se at 2.64 to 2.67 Å, and lies 0.8 Å off the site. At a charge of +1, it has 4 Se at 2.39 to 2.51 Å, where Sb had 3 Se at 2.64 to 2.67 Å, and lies 0.7 Å off the site, and one Se atom has moved 1.5 Å towards the defect's site, and two Se have formed a bond of 2.35 Å.", "The defect's own relaxation in HSE06 gained 0.14 eV at +1, 0.04 eV at 0 and 0.02 eV at −1."], "on DD-RSH-CAM": ["Our DFT code then relaxed the perfect cell and three of the defect's structures in DD-RSH-CAM, on the same lattice but without dispersion forces. The perfect cell's atoms moved by up to 0.03 Å, which gained 0.07 eV, and the defect's structures were given the same moves beforehand. The valence-band top and the gap of 1.37 eV are DD-RSH-CAM's by our DFT code for the crystal's own cell, whose atoms were relaxed likewise, but on a k-mesh and with its symmetry kept. That widened the gap by 0.02 eV. DD-RSH-CAM's share of exact exchange falls from 100% at short range to 7% at long range, which is the inverse of the crystal's electronic permittivity, and is half way between at 0.4 Å.", "At each structure's end our DFT code searched for a lower electronic state, with the net spin free. The atoms were held in that search, so it can miss a state that is lower only once they have moved. For the states that count it found none more than 0.03 eV lower.", "With r²SCAN+rVV10, VASP also relaxed the states that are stable or nearly so in a larger supercell, of 120 atoms whose images lie 16.7 Å apart, and corrected them likewise. That changed their energies by −0.01 eV at +1, +0.02 eV at 0 and +0.01 eV at −1. In that cell they and the perfect crystal were last relaxed with four k-points in place of one, which by itself changed their energies by up to 0.02 eV. DD-RSH-CAM wasn't run in that cell, and its energies at those charges are given the same changes. Any other charge takes the change of the nearest one that was repeated.", "As the Fermi level rises through the gap, the defect's charge goes from +1 to −1. (+1/−1) lies 0.36 eV above the valence-band top and 1.01 eV below the conduction-band bottom. It takes more than one electron at once (negative U), and there the charge 0 lies 0.36 eV higher by a hydrogen-like estimate.", "Counting from the valence-band top, the study from r²SCAN+rVV10's energies, in HSE06's gap of 1.4 eV, has (+1/−1) at 0.35 eV. That puts (+1/−1) 1.06 eV below HSE06's conduction-band bottom.", "At a charge of −1, it has 4 Se at 2.50 to 2.65 Å, where Sb had 5 Se at 2.65 to 3.23 Å (of which 2 Se are now 4.02 Å away), and lies 0.8 Å off the site. At a charge of +1, it has 4 Se at 2.43 to 2.53 Å, where Sb had 5 Se at 2.65 to 3.23 Å (of which 1 Se is now 3.61 Å away), and lies 0.7 Å off the site, and one Se atom has moved 1.4 Å towards the defect's site, and two Se have formed a bond of 2.35 Å.", "The defect's own relaxation in DD-RSH-CAM gained 0.10 eV at +1, 0.04 eV at 0 and 0.03 eV at −1."]}, "run_times": ["HSE06 single point, with a search for lower states, in our DFT code (60 atoms): 531 s on 8 vCPUs (Intel Xeon).", "HSE06 relaxation, with a search for lower states, in our DFT code, 4 runs (60 atoms): 516 to 1,108 s each on 8 vCPUs (Intel Xeon).", "HSE06 band edges of the host in our DFT code (20 atoms): 21 s on 16 vCPUs (AMD EPYC).", "HSE06 relaxation of the host's own cell in our DFT code (20 atoms): 90 s on 8 vCPUs (AMD EPYC).", "HSE06 band edges of the host in our DFT code (20 atoms): 42 s on 8 vCPUs (Intel Xeon).", "DD-RSH-CAM single point, with a search for lower states, in our DFT code (60 atoms): 296 s on 8 vCPUs (AMD EPYC).", "DD-RSH-CAM relaxation, with a search for lower states, in our DFT code, 4 runs (60 atoms): 517 to 2,280 s each on 8 vCPUs (AMD EPYC, Intel Xeon).", "DD-RSH-CAM band edges of the host in our DFT code (20 atoms): 33 s on 16 vCPUs (AMD EPYC).", "DD-RSH-CAM relaxation of the host's own cell in our DFT code (20 atoms): 147 s on 8 vCPUs (AMD EPYC).", "DD-RSH-CAM band edges of the host in our DFT code (20 atoms): 92 s on 8 vCPUs (AMD EPYC).", "HSE06 single point of a reference in our DFT code, 2 runs (2 atoms): 15 to 18 s each on 8 vCPUs (AMD EPYC).", "r²SCAN+rVV10 single point, with a search for lower states, in our DFT code, 3 runs (60 atoms): 70 to 146 s each on 8 vCPUs (AMD EPYC, Intel Xeon).", "r²SCAN+rVV10 single point of a reference in our DFT code, 2 runs (2 atoms): 4 to 10 s each on 8 vCPUs (AMD EPYC).", "G₀W₀ of the host in our DFT code (20 atoms): 87 s on 16 vCPUs (Intel Xeon).", "G₀W₀ of a doped supercell in our DFT code, 2 runs (60 atoms): 90 to 92 s each on 16 vCPUs (Intel Xeon)."]}